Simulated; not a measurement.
{"formula": "BaSrSnSe4", "space_group": "Ama2", "property": "Raman spectrum", "method": {"name": "harmonic modes at Γ, from force constants by displacements in r²SCAN+rVV10, and Born charges and Raman tensors by perturbation theory in r²SCAN, with Placzek's formula for a powder's areas at 532 nm and 300 K, off resonance", "program": "The DFT code, with our own scripts for the modes, their symmetries and their areas", "known_error": "In our tests on 40 insulators, half of 110 measured Raman lines were met within 1.4%, and nine in ten within 7%; none of those crystals had an imaginary mode at Γ."}, "notes": ["Strongest means of largest area. Widths aren't calculated, and a narrow line may stand taller.", "A mode whose frequency is imaginary or zero has no Raman strength.", "Only a few kinds of bond are examined in naming a mode's motion, so it may also stretch others.", "A negative frequency is an imaginary one.", "Stability away from Γ wasn't calculated.", "The values leave out spin–orbit coupling.", "The remaining notes are on the crystal's structure and ground state.", "The gap in r²SCAN+rVV10 is typically 20 to 30% too narrow, by our tests.", "With spin–orbit coupling a gap in r²SCAN+rVV10 is usually too narrow, so it needn't be nearer the real one than the gap without."], "caution": "Some of these results are doubtful; see the notes after them.", "values": {"lines_allowed_by_symmetry": 39, "strongest_line_cm-1": null, "strongest_line_percent_of_area": null, "strongest_line_efficiency_1e-9_per_cm_per_sr": null, "total_efficiency_1e-9_per_cm_per_sr": null, "lines": [{"frequency_cm-1": -25, "symmetry": "A2", "area_percent_of_strongest": null, "kinetic_energy_and_motion": "Sr 52%, Se 42%"}, {"frequency_cm-1": 43, "symmetry": "B1", "area_percent_of_strongest": null, "kinetic_energy_and_motion": "Sr 38%, Se 36%, Ba 21%"}, {"frequency_cm-1": 43, "symmetry": "A2", "area_percent_of_strongest": null, "kinetic_energy_and_motion": "Ba 68%, Se 29%"}, {"frequency_cm-1": 47, "symmetry": "A1", "area_percent_of_strongest": null, "kinetic_energy_and_motion": "Se 60%, Sn 30%; shifts SnSe₄ groups"}, {"frequency_cm-1": 50, "symmetry": "B2", "area_percent_of_strongest": null, "kinetic_energy_and_motion": "Se 54%, Sn 28%, Sr 18%; shifts SnSe₄ groups"}, {"frequency_cm-1": 64, "symmetry": "A1", "area_percent_of_strongest": null, "kinetic_energy_and_motion": "Sr 62%, Se 26%"}, {"frequency_cm-1": 65, "symmetry": "B2", "area_percent_of_strongest": null, "kinetic_energy_and_motion": "Sr 59%, Se 30%"}, {"frequency_cm-1": 66, "symmetry": "A2", "area_percent_of_strongest": null, "kinetic_energy_and_motion": "Se 49%, Sn 48%; shifts SnSe₄ groups"}, {"frequency_cm-1": 66, "symmetry": "B1", "area_percent_of_strongest": null, "kinetic_energy_and_motion": "Ba 47%, Se 37%, Sr 16%"}, {"frequency_cm-1": 72, "symmetry": "A1", "area_percent_of_strongest": null, "kinetic_energy_and_motion": "Ba 57%, Se 33%"}, {"frequency_cm-1": 77, "symmetry": "B2", "area_percent_of_strongest": null, "kinetic_energy_and_motion": "Ba 46%, Se 38%"}, {"frequency_cm-1": 82, "symmetry": "B1", "area_percent_of_strongest": null, "kinetic_energy_and_motion": "Ba 35%, Se 34%, Sn 26%"}, {"frequency_cm-1": 96, "symmetry": "B1", "area_percent_of_strongest": null, "kinetic_energy_and_motion": "Se 83%; turns SnSe₄ groups"}, {"frequency_cm-1": 97, "symmetry": "A1", "area_percent_of_strongest": null, "kinetic_energy_and_motion": "Se 66%, Sr 32%"}, {"frequency_cm-1": 97, "symmetry": "B2", "area_percent_of_strongest": null, "kinetic_energy_and_motion": "Ba 36%, Se 34%, Sr 19%"}, {"frequency_cm-1": 101, "symmetry": "A2", "area_percent_of_strongest": null, "kinetic_energy_and_motion": "Se 93%"}, {"frequency_cm-1": 105, "symmetry": "A2", "area_percent_of_strongest": null, "kinetic_energy_and_motion": "Se 71%, Sr 19%; turns SnSe₄ groups"}, {"frequency_cm-1": 107, "symmetry": "B2", "area_percent_of_strongest": null, "kinetic_energy_and_motion": "Se 73%; bends SnSe₄ groups"}, {"frequency_cm-1": 110, "symmetry": "B2", "area_percent_of_strongest": null, "kinetic_energy_and_motion": "Se 52%, Ba 39%"}, {"frequency_cm-1": 111, "symmetry": "A1", "area_percent_of_strongest": null, "kinetic_energy_and_motion": "Se 57%, Sn 32%; bends SnSe₄ groups"}, {"frequency_cm-1": 114, "symmetry": "B1", "area_percent_of_strongest": null, "kinetic_energy_and_motion": "Se 82%; bends SnSe₄ groups"}, {"frequency_cm-1": 115, "symmetry": "A1", "area_percent_of_strongest": null, "kinetic_energy_and_motion": "Se 62%, Sr 20%; bends SnSe₄ groups"}, {"frequency_cm-1": 118, "symmetry": "B1", "area_percent_of_strongest": null, "kinetic_energy_and_motion": "Se 64%, Ba 24%"}, {"frequency_cm-1": 119, "symmetry": "B2", "area_percent_of_strongest": null, "kinetic_energy_and_motion": "Se 59%, Sr 16%; bends SnSe₄ groups"}, {"frequency_cm-1": 126, "symmetry": "A1", "area_percent_of_strongest": null, "kinetic_energy_and_motion": "Se 80%; bends SnSe₄ groups"}, {"frequency_cm-1": 128, "symmetry": "A2", "area_percent_of_strongest": null, "kinetic_energy_and_motion": "Se 71%, Sr 15%"}, {"frequency_cm-1": 136, "symmetry": "B2", "area_percent_of_strongest": null, "kinetic_energy_and_motion": "Se 51%, Ba 24%, Sr 22%"}, {"frequency_cm-1": 138, "symmetry": "A2", "area_percent_of_strongest": null, "kinetic_energy_and_motion": "Se 92%; bends SnSe₄ groups"}, {"frequency_cm-1": 152, "symmetry": "B1", "area_percent_of_strongest": null, "kinetic_energy_and_motion": "Se 58%, Ba 39%"}, {"frequency_cm-1": 177, "symmetry": "A1", "area_percent_of_strongest": null, "kinetic_energy_and_motion": "Se 59%, Sr 39%"}, {"frequency_cm-1": 180, "symmetry": "B2", "area_percent_of_strongest": null, "kinetic_energy_and_motion": "Se 57%, Sr 36%"}, {"frequency_cm-1": 192, "symmetry": "A1", "area_percent_of_strongest": null, "kinetic_energy_and_motion": "Se 98%; stretches Sn–Se symmetrically"}, {"frequency_cm-1": 194, "symmetry": "B2", "area_percent_of_strongest": null, "kinetic_energy_and_motion": "Se 96%; stretches Sn–Se symmetrically"}, {"frequency_cm-1": 219, "symmetry": "A1", "area_percent_of_strongest": null, "kinetic_energy_and_motion": "Se 57%, Sn 43%; stretches Sn–Se antisymmetrically"}, {"frequency_cm-1": 222, "symmetry": "B2", "area_percent_of_strongest": null, "kinetic_energy_and_motion": "Se 58%, Sn 40%; stretches Sn–Se antisymmetrically"}, {"frequency_cm-1": 230, "symmetry": "B1", "area_percent_of_strongest": null, "kinetic_energy_and_motion": "Se 57%, Sn 42%; stretches Sn–Se antisymmetrically"}, {"frequency_cm-1": 242, "symmetry": "A2", "area_percent_of_strongest": null, "kinetic_energy_and_motion": "Se 53%, Sn 45%; stretches Sn–Se antisymmetrically"}, {"frequency_cm-1": 246, "symmetry": "A1", "area_percent_of_strongest": null, "kinetic_energy_and_motion": "Se 55%, Sn 45%; stretches Sn–Se antisymmetrically"}, {"frequency_cm-1": 247, "symmetry": "B2", "area_percent_of_strongest": null, "kinetic_energy_and_motion": "Se 52%, Sn 47%; stretches Sn–Se antisymmetrically"}], "optical_modes_by_where_symmetry_allows_them": {"Raman": "8A2", "Raman and infrared": "11A1 + 8B1 + 12B2"}, "mean_electronic_permittivity": 5.43}, "structure": {"cell": {"a": 10.942, "b": 10.936, "c": 7.542}, "sites": [["Ba", "4a", 0, 0, 0], ["Sr", "4b", 0.25, 0.1944, 0.4575], ["Sn", "4b", 0.25, 0.2788, 0.9792], ["Se", "4b", 0.25, 0.0758, 0.8113], ["Se", "4b", 0.25, 0.4396, 0.7395], ["Se", "8c", 0.0605, 0.2785, 0.1739]], "relaxed_in": "r²SCAN+rVV10", "starting_structure": "a calculated one, made by putting other elements into a structure from the Materials Project or the Crystallography Open Database and relaxing it with the learned potential PET-OMat"}, "ground_state": {"method": "r²SCAN+rVV10", "program": "dft", "energy_above_hull_meV_per_atom": 20, "magnetic_order": "none"}, "notes_on_the_results": {"notes": ["Its lines under 50 cm⁻¹ aren't counted among the strongest, in the shares or in the efficiencies. They lie close to the laser's own line, and their areas go nearly as the inverse square of an unsure frequency. As calculated, and in percent of the strongest line above 50 cm⁻¹, those areas are under 1 at 43, under 1 at 43, 6 at 47 and under 1 at 50 cm⁻¹.", "By the unsettled areas, the line of largest area above 50 cm⁻¹, at 192 cm⁻¹ and of symmetry A1, has an efficiency of 2713 × 10⁻⁹ per cm and steradian, and 46% of the area of all the transverse lines above 50 cm⁻¹. Together, they have 5878 × 10⁻⁹ per cm and steradian.", "No strongest line or area counts as a value, since the structure is unstable as calculated.", "In the vibration at 192 cm⁻¹, with the largest move of an atom taken as 0.1 Å, the first-order changes of length include +0.07 to +0.11 Å for Sn–Se (2.52 to 2.56 Å long, and changing most at 2.56), −0.03 to +0.03 Å for Sr–Se (2.97 to 3.42 Å long, and changing most at 2.97) and −0.05 to +0.01 Å for Ba–Se (3.19 to 3.51 Å long, and changing most at 3.51).", "For the three strongest lines above 50 cm⁻¹ by the unsettled areas, the sites with at least 15% of the kinetic energy are: Se3 (49%), Se1 (29%) and Se2 (20%) in the A1 line at 192 cm⁻¹; Se3 (39%), Sn (32%) and Se2 (18%) in the A1 line at 111 cm⁻¹; Se2 (54%) and Sr (32%) in the A1 line at 97 cm⁻¹. An element's sites are numbered in the structure's order.", "With a least direct gap of only 2.39 eV in r²SCAN+rVV10, the Raman strengths are rough, and in our test a gap of 1.2 eV gave ZnO the wrong strongest line. They grow fast as a gap narrows, so any error in the gap shows in them, and a laser of 2.33 eV that is near the real gap, or above it, gives other strengths, by resonance.", "An imaginary frequency means that in r²SCAN+rVV10 the crystal would distort along that vibration. Moving the atoms along the vibration at 25i cm⁻¹ would lower the space group to C2.", "Polar modes are given at their transverse frequencies, with only the Raman area that is scattered within about 15 cm⁻¹ of those. Their longitudinal and oblique waves scatter at other frequencies, up to 256 cm⁻¹, and are left out of the lines, the total and the shares."]}, "run_times": {"this_property": ["r²SCAN+rVV10 finite-difference Γ-point phonons with their ground state (14 atoms, 32 k-points): 2.1 min on 16 vCPUs (AMD EPYC).", "r²SCAN DFPT permittivity and Born charges with their ground state (14 atoms, 32 k-points, further k-points of its own for the field's response): 27 s on 16 vCPUs (AMD EPYC).", "r²SCAN DFPT Raman tensors and χ⁽²⁾ with their ground state (14 atoms, 48 k-points, further k-points of its own for the field's response): 8.3 min on 16 vCPUs (Intel Xeon).", "Together these used 2.9 vCPU-hours."]}}